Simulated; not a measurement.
{"title": "GeH₄(g) → GeH₃* + H*, at the two atoms of one dimer (bare Si and bare Si) on Si₀.₅Ge₀.₅(001)-2×1", "sort": "dissociative adsorption", "process": "epitaxy on Si₀.₅Ge₀.₅ from the vapour, or its doping, pretreatment or contamination", "equation": "GeH₄(g) → GeH₃* + H*", "surface": "Si₀.₅Ge₀.₅(001)-2×1: rows of dimers, eight to a cell. It is clean. The site is the two atoms of one dimer (Si and Si), which are bare. In the equation, * marks a group on the surface.", "molecules": ["germane"], "series": [{"series": "dissociative adsorption, as the crystal changes (reaction: GeH₄(g) → GeH₃* + H*; face: (001)-2×1; cover of the other sites: none; site: the two atoms of one dimer)", "what_changes": "the crystal", "here": "Si₀.₅Ge₀.₅, at the two atoms of one dimer (bare Si and bare Si)"}, {"series": "dissociative adsorption, as the strain changes (reaction: GeH₄(g) → GeH₃* + H*; crystal: Si₀.₅Ge₀.₅; face: (001)-2×1; cover of the other sites: none; at the two atoms of one dimer (bare Si and bare Si))", "what_changes": "the strain", "here": "none"}, {"series": "dissociative adsorption, as the reaction changes (crystal: Si₀.₅Ge₀.₅; face: (001)-2×1; cover of the other sites: none; at the two atoms of one dimer (bare Si and bare Si))", "what_changes": "the reaction", "here": "GeH₄(g) → GeH₃* + H*"}], "method": {"slab": "The slab has 7 atomic layers, and was built at the weighted mean of the r²SCAN+rVV10 lattice constants of Si and Ge. Its atoms are in one fixed random arrangement, apart from the site's, and other arrangements would give other values. Its lowest two layers are held, as is the underside's ending of H. The top's reconstruction and cover were chosen, and weren't tested against others. For this record DFT relaxed all but the 64 held atoms of the slab's 144 (Ge₅₅Si₅₇H₃₂), in a periodic cell of 15.69 by 15.69 Å at 90° (2.46 nm²) that is 25 Å high.", "dft": "Plane-wave PAW DFT in our DFT code, with a cutoff of 510 eV (around which the plane waves fade out), the single k-point (0.25, 0.25), Gaussian smearing of 0.02 eV and a dipole correction. Each gas is one molecule in a box, at the same cutoff. Structures were converged on r²SCAN+rVV10's own forces, to 0.03 eV/Å unless a doubt says otherwise, by our optimiser, in which a learned potential only chooses the next point. Each energy is then a single point with a search for lower electronic states, magnetic ones included. The values in HSE06-D3(BJ), rev-vdW-DF2 and RPBE are such single points on r²SCAN+rVV10's structures, and not those methods' own minima or saddles. RPBE has no dispersion term, so can put a state that dispersion binds, as it does a large adsorbed molecule, far too high.", "search": "Paths were searched with the potential PET-MAD (PET-MAD-S 1.6, learned from r²SCAN without spin), with D3(BJ) added. From 2 choices of reacting atoms it relaxed 196 poses with the bonds half made, tried to climb from 10 of them to saddles, and drove the bonds from 20 other starts, and found 13 paths, repeats included. Some of those tries were on this slab with its other bare atoms of group IV capped by H, since the potential can let them catch the fragments. A saddle from there was only a first guess on the bare slab. One of the lowest paths was then tried in DFT. Each saddle has a negative curvature in DFT, and was followed down on both sides. A lower path, or another reaction altogether, may exist. Any barrier between the gas and the path's start wasn't searched for in DFT.", "zero_point_terms": "They are harmonic, from the vibrations of 11 atoms at and around the reacting bonds, with all the others held. Each is for r²SCAN+rVV10's own states, and needn't suit a method whose value is between others.", "warnings": "The optimiser's points go through the program's interface for dynamics, which can warn of a trajectory's energy whenever the search jumps to an unrelated structure. A real change of electronic state at a given structure shows against its single point, and is then listed as a doubt."}, "known_errors": ["This sort of step missed our check against measurements. Against 3 measured activation energies of hydrides' and HCl's sticking on Si(001) and Ge(001), with zero-point terms added and the lowest of our mechanisms for each, r²SCAN+rVV10 was off by 0.33 eV on average (98% of their mean size), and too low in each. On the same structures the error was 0.26 eV (77%) in HSE06-D3(BJ), 0.21 eV (62%) in rev-vdW-DF2, 0.19 eV (57%) in RPBE. An apparent activation energy of sticking is only a rough measure of the saddle's energy from the gas.", "In 94 random steps of this kind, a second search with two to four times the tries found a path more than 0.1 eV lower, or one with no barrier, in 6, where barriers averaged 1.0 eV. Six slower ones hadn't ended, and neither search can find a mechanism that wasn't among its routes.", "On our structures, mostly of non-metals, VASP's single points repeated 133 of r²SCAN+rVV10's barriers to 0.008 eV on average (1% of their mean size), and 159 reaction energies to 0.012 eV (1%). A finer k-mesh moved such values by under 0.01 eV on average (under 1%), and by 0.17 eV at most.", "Energies are electronic ones, extrapolated to no smearing, with no zero-point, thermal or entropy terms and no spin–orbit coupling. They hold for this slab and coverage, and the slab's size wasn't varied for this case."], "reacting_bonds": {"site_and_mechanism": "GeH₃ goes to a surface Si atom and H to the other", "bonds_to_form": ["Ge145–Si11", "H146–Si12"], "bonds_to_break": ["Ge145–H146"]}, "outcome": "One saddle was found on the path.", "values": [{"quantity": "barrier", "definition": "The energy of the saddle less that of the path's start.", "eV": {"r²SCAN+rVV10": 0.33, "HSE06-D3(BJ)": 0.33, "rev-vdW-DF2": 0.37, "RPBE": 0.39}, "agreement": "The slab's 3 methods with dispersion span 0.04 eV, or 12% of r²SCAN+rVV10's value.", "zero_point_term_to_add_eV": {"r²SCAN+rVV10": -0.02}}, {"quantity": "saddle's energy from the gas", "definition": "The energy of the saddle less that of the reactants apart. It's negative where the saddle lies below the gas's level.", "eV": {"r²SCAN+rVV10": -0.06, "HSE06-D3(BJ)": -0.12, "rev-vdW-DF2": 0.06, "RPBE": 0.41}, "agreement": "The slab's 3 methods with dispersion disagree on the sign, and span 0.18 eV. RPBE, without dispersion, has the opposite sign to r²SCAN+rVV10.", "zero_point_term_to_add_eV": {"r²SCAN+rVV10": 0.0}}, {"quantity": "reverse barrier", "definition": "The energy of the saddle less that of the path's end.", "eV": {"r²SCAN+rVV10": 2.28, "HSE06-D3(BJ)": 2.25, "rev-vdW-DF2": 2.11, "RPBE": 2.12}, "agreement": "The slab's 3 methods with dispersion span 0.17 eV, or 7% of r²SCAN+rVV10's value.", "zero_point_term_to_add_eV": {"r²SCAN+rVV10": -0.06}}, {"quantity": "adsorption energy", "definition": "The energy of the path's start less that of the reactants apart. It's negative where the gas binds, before it reacts. Only places near the reacting sites were searched.", "eV": {"r²SCAN+rVV10": -0.39, "HSE06-D3(BJ)": -0.46, "rev-vdW-DF2": -0.32, "RPBE": 0.03}, "agreement": "The slab's 3 methods with dispersion agree on the sign, and span 0.14 eV, or 36% of r²SCAN+rVV10's value.", "zero_point_term_to_add_eV": {"r²SCAN+rVV10": 0.02}}, {"quantity": "reaction energy", "definition": "The energy of the path's end less that of the reactants apart. It's negative where the step releases energy. The product is the minimum in which this path ends, and may not be the lowest.", "eV": {"r²SCAN+rVV10": -2.34, "HSE06-D3(BJ)": -2.38, "rev-vdW-DF2": -2.06, "RPBE": -1.7}, "agreement": "The slab's 3 methods with dispersion agree on the sign, and span 0.32 eV, or 14% of r²SCAN+rVV10's value. RPBE, without dispersion, has the same sign as r²SCAN+rVV10.", "zero_point_term_to_add_eV": {"r²SCAN+rVV10": 0.05}}], "rate_constants": {"about": "log₁₀ of rates in s⁻¹ over one saddle at one site, by harmonic transition-state theory. Each takes its method's energies, and r²SCAN+rVV10's quantum vibrations of the atoms that the zero-point terms cover, with those under 50 cm⁻¹ raised to that. The spread is that of the methods with dispersion. It isn't the whole error, since tunnelling, other paths, anharmonic motion and the other atoms' entropy are left out. None is given where a barrier is too low for the theory, or from a molecule that the method binds by under 3kT. They haven't been checked against measurements, and aren't rates of growth or etching.", "tables": [{"of": "From the gas over the saddle. It's for a free site and an ideal gas at 1 Torr, and holds while adsorbed molecules mostly desorb again. None is given where they would mostly fill the site.", "rates": [{"celsius": 400, "log10_per_second": {"r²SCAN+rVV10": 2.9, "HSE06-D3(BJ)": 3.3, "rev-vdW-DF2": 2.0, "RPBE": -0.7}, "spread_in_decades": 1.3}, {"celsius": 600, "log10_per_second": {"r²SCAN+rVV10": 2.9, "HSE06-D3(BJ)": 3.3, "rev-vdW-DF2": 2.2, "RPBE": 0.2}, "spread_in_decades": 1.1}, {"celsius": 800, "log10_per_second": {"r²SCAN+rVV10": 3.0, "HSE06-D3(BJ)": 3.3, "rev-vdW-DF2": 2.4, "RPBE": 0.8}, "spread_in_decades": 0.9}, {"celsius": 1000, "log10_per_second": {"r²SCAN+rVV10": 3.1, "HSE06-D3(BJ)": 3.3, "rev-vdW-DF2": 2.6, "RPBE": 1.2}, "spread_in_decades": 0.7}]}, {"of": "From the path's start over the saddle. The molecule can desorb instead, so this doesn't rank gases by how readily they react.", "rates": [{"celsius": 400, "log10_per_second": {"r²SCAN+rVV10": 9.8, "HSE06-D3(BJ)": 9.7, "rev-vdW-DF2": 9.4, "RPBE": null}, "spread_in_decades": 0.4}, {"celsius": 600, "log10_per_second": {"r²SCAN+rVV10": 10.3, "HSE06-D3(BJ)": 10.3, "rev-vdW-DF2": 10.0, "RPBE": null}, "spread_in_decades": 0.3}, {"celsius": 800, "log10_per_second": {"r²SCAN+rVV10": 10.7, "HSE06-D3(BJ)": 10.6, "rev-vdW-DF2": 10.4, "RPBE": null}, "spread_in_decades": 0.3}, {"celsius": 1000, "log10_per_second": {"r²SCAN+rVV10": 10.9, "HSE06-D3(BJ)": 10.8, "rev-vdW-DF2": null, "RPBE": null}}]}, {"of": "Backwards from the path's end over the saddle.", "rates": [{"celsius": 400, "log10_per_second": {"r²SCAN+rVV10": -3.9, "HSE06-D3(BJ)": -3.7, "rev-vdW-DF2": -2.7, "RPBE": -2.7}, "spread_in_decades": 1.2}, {"celsius": 600, "log10_per_second": {"r²SCAN+rVV10": -0.1, "HSE06-D3(BJ)": 0.1, "rev-vdW-DF2": 0.9, "RPBE": 0.9}, "spread_in_decades": 1.0}, {"celsius": 800, "log10_per_second": {"r²SCAN+rVV10": 2.4, "HSE06-D3(BJ)": 2.5, "rev-vdW-DF2": 3.1, "RPBE": 3.1}, "spread_in_decades": 0.7}, {"celsius": 1000, "log10_per_second": {"r²SCAN+rVV10": 4.0, "HSE06-D3(BJ)": 4.1, "rev-vdW-DF2": 4.7, "RPBE": 4.7}, "spread_in_decades": 0.7}]}]}, "notes": ["Some of this surface's bare mixed dimers have Si up, as a row's tilts were started alternating. ", "HSE06-D3(BJ)'s values are less sure, since the program warned of the surface before the step, the path's start, the saddle and the path's end (dispersion reference change)."], "states": {"about": "All of these are r²SCAN+rVV10's, unless a key names another method. An atom's number is its place in the cell, and a bonded neighbour is any atom within about 1.3 times the sum of the covalent radii, which at a saddle can be a mere contact. Energies count from the surface before the step, with any arriving gas far away. An imaginary wavenumber is from DFT's curvature along a direction that the optimiser's model gave, so its size is a lower limit. Stiff vibrations are the harmonic ones above 1300 cm⁻¹, of the atoms around the reacting bonds alone. Bader's charges are left out where their basins were doubtful, and on a slab with covalent bonds between like atoms, where their signs can mislead. Löwdin's are on another scale, and are too positive by the electrons that their orbitals miss, as their mean shows. A slab's gap and edges are those of the whole thin slab at its k-points, surface states and underside included, so they aren't the material's own. Those points omit Γ, so they can overstate even the slab's gap, and serve only to compare states. Where a molecule has no bound empty level, its LUMO is a state of its box. The dipole is the whole cell's, and is positive where its positive end is on top.", "in_order": [{"state": "the surface before the step", "is": "a minimum", "bonded_neighbours_Å": {"Si11": "Si12 2.33, Si27 2.39, Ge23 2.43", "Si12": "Si11 2.33, Ge24 2.37, Ge28 2.38"}, "loewdin_charges_e": {"Si11": -0.11, "Si12": 0.26, "mean of all atoms": 0.03}, "gap_eV": {"r²SCAN+rVV10": 0.61, "HSE06-D3(BJ)": 0.98}, "band_edges_from_the_vacuum_eV": {"r²SCAN+rVV10": {"highest_filled": -5.25, "lowest_empty": -4.64}, "HSE06-D3(BJ)": {"highest_filled": -5.38, "lowest_empty": -4.4}}, "dipole_e_Å": -0.26}, {"state": "the arriving gas", "is": "a molecule of GeH₄", "lengths_Å": {"Ge145–H146": 1.52}, "stiff_vibrations_per_cm": [2165, 2175, 2176, 2176], "bonded_neighbours_Å": {"Ge145": "H146 1.52, H149 1.52, H148 1.52, H147 1.52", "H146": "Ge145 1.52"}, "loewdin_charges_e": {"Ge145": 0.39, "H146": -0.04, "mean of all atoms": 0.04}, "homo_lumo_gap_eV": {"r²SCAN+rVV10": 8.5, "HSE06-D3(BJ)": 8.66}}, {"state": "the path's start", "is": "a minimum", "energy_eV": -0.39, "lengths_Å": {"Ge145–Si11": 3.83, "H146–Si12": 1.81, "Ge145–H146": 1.6}, "stiff_vibrations_per_cm": [1752, 2157, 2200, 2215], "bonded_neighbours_Å": {"Si11": "Si12 2.40, Si27 2.40, Ge23 2.44", "Si12": "H146 1.81, Ge24 2.39, Ge28 2.39, Si11 2.40", "Ge145": "H147 1.51, H148 1.51, H149 1.52, H146 1.60", "H146": "Ge145 1.60, Si12 1.81"}, "loewdin_charges_e": {"Si11": -0.17, "Si12": 0.26, "Ge145": 0.51, "H146": -0.07, "mean of all atoms": 0.03}, "gap_eV": {"r²SCAN+rVV10": 0.62, "HSE06-D3(BJ)": 0.99}, "dipole_e_Å": 0.16}, {"state": "the saddle", "is": "a saddle", "energy_eV": -0.06, "lengths_Å": {"Ge145–Si11": 2.95, "H146–Si12": 1.6, "Ge145–H146": 1.82}, "angles_deg": {"H146–Ge145–Si11": 75, "Ge145–H146–Si12": 122}, "imaginary_wavenumber_per_cm": 235, "stiff_vibrations_per_cm": [1683, 2071, 2139, 2184], "bonded_neighbours_Å": {"Si11": "Si27 2.38, Si12 2.40, Ge23 2.43, Ge145 2.95", "Si12": "H146 1.60, Ge28 2.40, Ge24 2.40, Ge145 2.98, Si11 2.40", "Ge145": "H148 1.52, H147 1.52, H149 1.54, H146 1.82, Si11 2.95, Si12 2.98", "H146": "Si12 1.60, Ge145 1.82"}, "loewdin_charges_e": {"Si11": -0.15, "Si12": 0.24, "Ge145": 0.49, "H146": -0.05, "mean of all atoms": 0.03}, "gap_eV": {"r²SCAN+rVV10": 0.61, "HSE06-D3(BJ)": 0.97}, "dipole_e_Å": 0.07}, {"state": "the path's end", "is": "a minimum", "energy_eV": -2.34, "lengths_Å": {"Ge145–Si11": 2.37, "H146–Si12": 1.49, "Ge145–H146": 3.99}, "stiff_vibrations_per_cm": [2109, 2127, 2137, 2156], "bonded_neighbours_Å": {"Si11": "Si27 2.37, Si12 2.40, Ge145 2.37, Ge23 2.41", "Si12": "H146 1.49, Si11 2.40, Ge28 2.40, Ge24 2.40", "Ge145": "H148 1.53, H149 1.53, H147 1.53, Si11 2.37", "H146": "Si12 1.49"}, "loewdin_charges_e": {"Si11": 0.08, "Si12": 0.2, "Ge145": 0.26, "H146": -0.04, "mean of all atoms": 0.03}, "gap_eV": {"r²SCAN+rVV10": 0.65, "HSE06-D3(BJ)": 1.01}, "dipole_e_Å": -0.18}]}, "structures": {"about": "Positions in Å of the reacting groups and the atoms that hold them, with the vacuum along +z. The slab is periodic in its plane, so two bonded atoms may be printed a cell apart. The minima and saddles are r²SCAN+rVV10's.", "the path's start": "Si11 8.54 7.96 15.49; Si12 10.85 7.88 14.84; Ge23 7.97 6.07 14.06; Ge24 11.68 5.79 14.02; Si27 8.02 9.73 13.96; Ge28 11.68 9.91 13.89; Ge145 11.46 8.08 17.97; H146 11.77 7.99 16.40; H147 10.64 9.33 18.16; H148 10.72 6.80 18.30; H149 12.85 8.16 18.58", "the saddle": "Si11 8.59 7.95 15.37; Si12 10.94 7.88 14.91; Ge23 7.96 6.02 14.04; Ge24 11.68 5.78 14.01; Si27 8.00 9.76 13.94; Ge28 11.69 9.92 13.89; Ge145 10.25 8.08 17.80; H146 11.43 7.97 16.43; H147 9.50 9.38 18.04; H148 9.57 6.77 18.18; H149 11.58 8.17 18.57", "the path's end": "Si11 8.69 7.95 15.17; Si12 11.09 7.89 15.15; Ge23 7.97 5.97 14.00; Ge24 11.67 5.85 14.04; Si27 8.01 9.81 13.89; Ge28 11.67 9.87 13.91; Ge145 7.66 8.05 17.31; H146 11.58 7.96 16.56; H147 6.15 8.17 17.12; H148 7.96 6.79 18.12; H149 8.15 9.27 18.09"}, "run_times": ["relaxations with the learned potential PET-MAD and D3(BJ) (144 atoms): 49 s on 8 vCPUs (AMD EPYC).", "r²SCAN+rVV10 relaxation in our DFT code, with the learned potential PET-MAD choosing the steps, 6 runs (144 to 149 atoms): 112 to 347 s each on 16 vCPUs (AMD EPYC, Intel Xeon).", "r²SCAN+rVV10 single point in our DFT code, with a search for lower electronic states, 9 runs (144 to 149 atoms): 269 to 441 s each on 16 vCPUs (AMD EPYC, Intel Xeon).", "search for the step's paths with the learned potential PET-MAD and D3(BJ), 2 runs (149 to 163 atoms): 1,915 to 5,112 s each on 16 vCPUs (AMD EPYC).", "r²SCAN+rVV10 relaxation of a molecule in our DFT code, with the learned potential PET-MAD choosing the steps (5 atoms): 18 s on 8 vCPUs (AMD EPYC).", "r²SCAN+rVV10 single point of a molecule in our DFT code, with a search for lower electronic states (5 atoms): 19 s on 8 vCPUs (AMD EPYC).", "r²SCAN+rVV10 search for saddles and their ends in our DFT code, with the learned potential PET-MAD choosing the steps (149 atoms): 909 s on 16 vCPUs (AMD EPYC).", "rev-vdW-DF2 single point of a molecule in our DFT code, with a search for lower electronic states (5 atoms): 11 s on 8 vCPUs (AMD EPYC).", "RPBE single point of a molecule in our DFT code, with a search for lower electronic states (5 atoms): 6 s on 8 vCPUs (AMD EPYC).", "HSE06-D3(BJ) single point of a molecule in our DFT code, with a search for lower electronic states (5 atoms): 16 s on 8 vCPUs (AMD EPYC).", "rev-vdW-DF2 single point in our DFT code, with a search for lower electronic states (144 atoms): 147 s on 16 vCPUs (AMD EPYC).", "RPBE single point in our DFT code, with a search for lower electronic states (144 atoms): 128 s on 16 vCPUs (AMD EPYC).", "HSE06-D3(BJ) single point in our DFT code, with a search for lower electronic states (144 atoms): 27 s on one H200.", "rev-vdW-DF2 single points on 3 structures in our DFT code, with a search for lower electronic states (149 atoms): 400 s on 16 vCPUs (AMD EPYC).", "RPBE single points on 3 structures in our DFT code, with a search for lower electronic states (149 atoms): 341 s on 16 vCPUs (AMD EPYC).", "HSE06-D3(BJ) single points on 3 structures in our DFT code, with a search for lower electronic states (149 atoms): 82 s on one H200.", "r²SCAN+rVV10 force constants by finite differences in our DFT code, 4 runs (144 to 149 atoms): 920 to 2,200 s each on 16 vCPUs (AMD EPYC, Intel Xeon).", "r²SCAN+rVV10 force constants by finite differences in our DFT code (5 atoms): 53 s on 8 vCPUs (AMD EPYC)."]}